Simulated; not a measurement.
{"formula": "LiThNSe", "space_group": "R-3m", "property": "refractive index and optical absorption", "method": {"name": "r²SCAN by independent particles, moved to HSE06's gap, without excitons, local fields, phonons or spin–orbit coupling", "program": "dft", "known_error": "In our tests on 54 crystals with direct gaps over 1.2 eV, it missed the refractive index measured below the gap by 3% on average, while Abbe numbers were about a quarter too high, and absorption near the edge was often only half the measured."}, "notes": ["The onsets share the error of HSE06's gap. In our tests on 150 semiconductors to which it gave 1 to 4 eV, HSE06 missed the measured gap by 0.3 eV on average, and was up to about 1 eV too narrow in ionic ones.", "Coordinates of k are in the reciprocal axes of the conventional cell.", "The remaining notes are on the crystal's structure and ground state.", "The gap in r²SCAN is typically 20 to 30% too narrow, by our tests."], "caution": "Some of these results are doubtful; see the notes after them.", "values": {"refractive_index_at_long_wavelengths": 2.44, "electronic_permittivity": 5.93, "refractive_index_at_589_nm": 2.55, "refractive_index_at_589_nm_by_polarisation": {"across c": 2.54, "along c": 2.57}, "birefringence_at_long_wavelengths": 0.031, "birefringence_at_589_nm": 0.032, "abbe_number": 17, "onset_of_direct_absorption_at_1_per_μm_eV": 3.65, "onset_above_band_gap_eV": 0.92, "onset_of_direct_absorption_at_10_per_μm_eV": 4.28, "direct_absorption_at_589_nm_per_μm": 0, "efficiency_of_an_ideal_solar_cell_0.5_μm_thick_by_direct_absorption_percent": 2.5}, "structure": {"cell": {"a": 4.076, "c": 31.925}, "sites": [["Li", "6c", 0, 0, 0.1944], ["Th", "6c", 0, 0, 0.3788], ["N", "6c", 0, 0, 0.305], ["Se", "6c", 0, 0, 0.1123]], "relaxed_in": "r²SCAN", "starting_structure": "a calculated one from the Alexandria database"}, "ground_state": {"method": "r²SCAN", "program": "dft", "energy_above_hull_meV_per_atom": 4, "magnetic_order": "none"}, "notes_on_the_results": {"notes": ["Every transition is moved up by 0.61 eV, which makes the least direct gap 2.91 eV, as in HSE06. The band gap in HSE06 is 2.73 eV, and without phonons nothing is absorbed between the two.", "The transition across r²SCAN's least direct gap, at a point near k = (0.33, 0.33, 0.01), is weak: its Kane energy 2|p|²/m is 0.01 eV, as a mean over polarisations (0.00 across c and 0.04 along c). No transition at that point up to 3.0 eV higher has a mean Kane energy of 1 eV.", "Direct absorption that is under 1 per μm, but can still matter in a thick piece, begins at the least direct gap of 2.91 eV.", "Some polarisation reaches 1 per μm at 2.94 eV, and each has done so by 3.61 eV. But they don't all reach it at once until 3.87 eV. By axis, it is first reached at 3.61 eV across c and 2.94 eV along c.", "Up to 10 eV, the mean ε₂, smoothed by 0.1 eV, has peaks of 10 at 5.6 eV and 11 at 6.2 eV.", "Sunlight (AM1.5G) offers 3.7 mA/cm² above the band gap of 2.73 eV, of which a film 500 nm thick on a mirror, with no reflection at its front, absorbs 1.2 by direct transitions. With only the radiative loss of a perfect absorber with that gap, a film's efficiency would be 2.5%.", "Spin–orbit coupling, which is left out, narrows the least direct gap by 0.06 eV, and may move the onsets by as much."]}, "run_times": {"this_property": ["HSE06 single point with band energies (8 atoms, 100 k-points, bands at 3 k-points): 29 s on 16 vCPUs (Intel Xeon).", "r²SCAN single point with independent-particle optics (8 atoms, 121 k-points, 91 bands, k·p interpolation between the k-points): 48 s on 4 vCPUs (Intel Xeon).", "r²SCAN single point with independent-particle optics (8 atoms, 121 k-points, 1 k-point for the optics, 38 empty bands): 15 s on 4 vCPUs (Intel Xeon).", "Together these used 12 vCPU-minutes."]}}